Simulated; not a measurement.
{"formula": "CaMg(SO4)2", "space_group": "P-3m1", "property": "large polarons", "method": {"name": "r²SCAN, by Fröhlich's model and Feynman's solution of it, from the band masses, the Born charges and the vibrations at Γ", "program": "dft", "known_error": "In our tests on six simple semiconductors and halides, the electrons' coupling lay within 20% of the value that follows from measurements in five (listed by Devreese, arXiv:cond-mat/0004497) and was half of it in CuCl (whose measured phonon we took from memory), and holes, edges of d or f bands and compounds of Pb, Bi or Po weren't tested."}, "notes": ["The remaining notes are on the crystal's structure and ground state.", "The gap in r²SCAN is typically 20 to 30% too narrow, by our tests."], "caution": "Some of these results are doubtful; see the notes after them.", "structure": {"cell": {"a": 5.087, "c": 6.614}, "sites": [["Ca", "1a", 0, 0, 0], ["Mg", "1b", 0, 0, 0.5], ["S", "2d", "1/3", "2/3", 0.2237], ["O", "2d", "1/3", "2/3", 0.0021], ["O", "6i", 0.1749, 0.8251, 0.2967]], "relaxed_in": "r²SCAN", "starting_structure": "a calculated one from the Alexandria database"}, "values": {"electron_frohlich_coupling": null, "electron_polaron_binding_meV": null, "electron_polaron_mass_m_e": null, "hole_frohlich_coupling": null, "hole_polaron_binding_meV": null, "hole_polaron_mass_m_e": null, "mean_longitudinal_polar_phonon_meV": null}, "ground_state": {"method": "r²SCAN", "program": "dft", "energy_above_hull_meV_per_atom": 35, "magnetic_order": "none"}, "notes_on_the_results": {"notes": ["A vibration at Γ is imaginary, at 66i cm⁻¹, so the crystal would distort. That vibration's kinetic energy is 51% Ca and 44% O. The model can't be solved with that vibration. ε∞, which doesn't depend on the vibrations, is 2.49."]}, "run_times": {"this_property": ["r²SCAN DFPT Γ-point phonons, permittivity and Born charges with their ground state (12 atoms, 72 k-points, further k-points of its own for the field's response): 15 s on 16 vCPUs (AMD EPYC).", "r²SCAN single point with band energies (12 atoms, 72 k-points, bands at 56 k-points): 9 s on 4 vCPUs (Intel Xeon).", "Together these used 4.6 vCPU-minutes."]}}